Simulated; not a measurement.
{"molecule": "GaH(OtBu)", "what": "The cross section and rate for the ionisation of (tert-butoxo)hydridogallium by electrons, with its polarisability, in the gas", "formula": "C4H10GaO", "ligands": {"OtBu": "tert-butoxo"}, "about": "Each species is calculated as one molecule in vacuum, in its lowest form found. Molecules are chosen to fill series, and some have never been made.", "series": ["The ions of MH(OtBu), in the gas", "The ions of Ga(OtBu)X, in the gas", "The ions of GaHX, in the gas"], "method": {"structure": "The lowest form found of the neutral, a doublet, from starts that the learned potential OrbMol-v2 proposed. It was relaxed in ωB97X-D3(BJ), in PySCF.", "cross_section": "The binary-encounter-Bethe (BEB) model of Kim and Rudd (Phys. Rev. A 50, 3954), a formula with no fitted constant, on the binding and kinetic energies of Hartree–Fock orbitals from PySCF 2.15.1. Those are in def2-TZVP. The level with the largest share (99%) of the orbital that ωB97X-D3(BJ)'s ion lacks is moved to ωB97M-V's vertical ionisation energy, as is any that lies above that, and the others keep Hartree–Fock's energies, which are often too deep. The rates depend strongly on those levels, so they're rougher than the peak. It's the total over all the ions that a collision gives, but leaves out excitation followed by autoionisation. Orbitals of like energies are listed together. Atoms beyond Ne have that basis uncontracted, and SBKJC core potentials, after Huo and Kim (Chem. Phys. Lett. 319, 576). Ionisation from those cores is left out.", "on_G₀W₀'s_levels": "The same sum, on ωB97X-D3(BJ)'s orbitals in that basis, with their binding energies from PySCF's G₀W₀ (density-fitted, by analytic continuation), and with no level moved. Each estimates a band of the photoelectron spectrum, without spin–orbit coupling, though beyond about 20 eV a real band often breaks up into satellites. Levels that DFT puts deeper than 40 eV only keep DFT's energies, and are marked so. A level's make-up is Löwdin's, in the free atoms' orbitals. Each spin has levels of its own, which only roughly stand for the ion's multiplets.", "dipole_and_polarisability": "ωB97M-V without its VV10 term, in PySCF, with all electrons in x2c-TZVPPall and diffuse functions. The polarisability is the electronic part alone, from the dipole in small static fields."}, "checks_against_measurements": ["On 13 measured peak cross sections of main-group molecules (etchants, CO2 and halides of Si, Ga, Ge and Sn), BEB on Hartree–Fock's levels is off by a mean of 1.54 Å² (20.6%), and it misses the limits that were set beforehand (20% in values, 50% in their differences, and 85% of those with the right sign). Its mean signed error is -9.8%, and its largest is 3.71 Å². Its differences between related molecules are 38% off, and 10 of the 11 that are clearly not zero have the right sign. On those 13, BEB on G₀W₀'s levels is off by 22.7%, and misses the limits too. On 7 more (alcohols, oxides of nitrogen and C2H2), which are too few to judge, the two are off by 12.5% and 20.6%, or 16.1% and 19.5% with a rough value for SiMe4.", "The rates, and the cross sections away from the peak, aren't checked.", "On 240 measured photoelectron bands up to 20 eV, of 50 small closed-shell molecules with no metal (matched in order), G₀W₀ is off by a mean of 0.24 eV (1.6%) and at most 1.0 eV, which passes the limit of 3% that was set beforehand. On 58 measured first bands of closed shells, many with heavy atoms, G₀W₀ is off by a mean of 0.15 eV (1.3%) and at most 0.5 eV, which passes the limit of 3% that was set beforehand. Radicals' aren't checked.", "On 16 measured polarisabilities (of hydrides, halides, three metallocenes and OsO4), ωB97M-V is off by a mean of 0.31 Å³ (3.6%), which passes the limit of 6% that was set beforehand, as do its trends. It had no case like this one, so this counts as unchecked."], "vertical_ionisation_energy_eV": {"ωB97M-V": 7.79, "PBE0-D3(BJ)": 7.73, "r²SCAN-D4": 7.75, "B2GP-PLYP-D3(BJ)": 7.68, "CCSD(T)": 7.7}, "Hartree–Fock_orbitals_[binding_eV,kinetic_eV,electrons]": [[8.5, 26.5, 1, "moved to the ionisation energy"], [11.3, 46.3, 1], [11.4, 52.0, 2], [12.0, 43.1, 1], [12.5, 33.3, 1], [13.5, 37.8, 5], [13.9, 28.5, 2], [14.4, 30.7, 1], [14.9, 27.9, 3], [15.1, 30.2, 1], [15.4, 27.9, 1], [16.7, 30.6, 4], [17.4, 35.2, 2], [20.4, 43.7, 2], [25.4, 34.9, 4], [28.5, 52.1, 2], [31.9, 346.0, 10], [35.8, 82.9, 2], [123.1, 166.7, 6], [179.1, 88.6, 2], [305.6, 435.9, 8], [558.4, 794.4, 2]], "BEB_cross_section_Å²": {"8 eV": 0.0278, "10 eV": 0.304, "12 eV": 0.622, "15 eV": 1.78, "20 eV": 5.02, "30 eV": 9.88, "50 eV": 14.1, "70 eV": 15.2, "100 eV": 14.9, "200 eV": 12.1, "500 eV": 7.37, "1000 eV": 4.57}, "its_peak": {"eV": 78, "Å²": 15.2}, "BEB_rate_coefficient_for_Maxwellian_electrons_m³_per_s": {"kT = 2 eV": {"value": 4.3e-16, "with_the_methods'_highest_and_lowest_ionisation_energies": [4.3e-16, 4.5e-16]}, "kT = 3 eV": {"value": 3e-15, "with_the_methods'_highest_and_lowest_ionisation_energies": [3e-15, 3e-15]}, "kT = 5 eV": {"value": 1.9e-14, "with_the_methods'_highest_and_lowest_ionisation_energies": [1.9e-14, 1.9e-14]}, "kT = 10 eV": {"value": 9.9e-14, "with_the_methods'_highest_and_lowest_ionisation_energies": [9.9e-14, 1e-13]}}, "on_G₀W₀'s_levels": {"G₀W₀_levels_[binding_eV,kinetic_eV,electrons,make-up]": [[7.9, 30.9, 1, "38% Ga 4p, 27% Ga 4s"], [10.1, 56.4, 2, "62% O 2p, 24% C 2p"], [10.3, 50.9, 1, "48% O 2p, 24% C 2p"], [10.8, 47.2, 1, "37% O 2p, 33% C 2p"], [12.0, 40.1, 1, "32% H 1s, 21% O 2p"], [12.5, 36.6, 3, "56% C 2p, 28% H 1s"], [12.5, 41.5, 1, "43% C 2p, 26% O 2p"], [12.6, 39.7, 1, "34% H 1s, 32% C 2p"], [13.2, 29.1, 2, "57% C 2p, 41% H 1s"], [13.8, 28.6, 2, "48% C 2p, 36% H 1s"], [14.1, 28.9, 3, "53% C 2p, 33% H 1s"], [14.4, 27.8, 1, "38% C 2p, 33% H 1s"], [15.4, 30.2, 4, "62% C 2p, 23% H 1s"], [16.0, 35.5, 2, "47% C 2p"], [18.4, 47.3, 1, "22% O 2p, 21% C 2p"], [18.4, 47.5, 1, "22% C 2p, 22% C 2s"], [22.4, 36.0, 4, "47% C 2s, 32% H 1s"], [24.7, 163.5, 2, "36% Ga 3d, 29% C 2s"], [26.1, 231.7, 2, "62% Ga 3d, 22% C 2s"], [26.3, 350.3, 8, "99% Ga 3d"], [30.1, 72.6, 2, "58% O 2s"], [105.1, 165.6, 6, "100% Ga 3p", "DFT's"], [156.0, 87.9, 2, "100% Ga 3s", "DFT's"], [279.7, 435.5, 8, "99% C 1s", "DFT's"], [522.3, 793.8, 2, "100% O 1s", "DFT's"]], "BEB_cross_section_Å²": {"8 eV": 0.0121, "10 eV": 0.255, "12 eV": 0.781, "15 eV": 2.43, "20 eV": 6.23, "30 eV": 11.6, "50 eV": 16.1, "70 eV": 17.1, "100 eV": 16.7, "200 eV": 13.5, "500 eV": 8.21, "1000 eV": 5.09}, "its_peak": {"eV": 76, "Å²": 17.1}, "BEB_rate_coefficient_for_Maxwellian_electrons_m³_per_s": {"kT = 2 eV": 5e-16, "kT = 3 eV": 3.6e-15, "kT = 5 eV": 2.3e-14, "kT = 10 eV": 1.2e-13}, "agreement": "Its first level, at 7.89 eV, is 1% above ωB97M-V's vertical ionisation energy. Its peak is 12% above that on Hartree–Fock's levels, and its rate at kT = 3 eV is 23% above theirs."}, "in_ωB97M-V": {"dipole_moment_D": 1.36, "mean_polarisability_Å³": 13.5}, "atoms_in_ωB97X-D3(BJ)_Å": "Ga 0.000 0.000 0.000; H -0.281 -0.093 1.572; C -2.645 2.019 -2.444; C -1.359 1.212 -2.248; C -0.140 2.041 -2.665; C -1.420 -0.093 -3.048; O -1.282 0.916 -0.854; H -2.784 2.293 -3.503; H -2.608 2.941 -1.844; H -3.514 1.430 -2.116; H -0.199 2.336 -3.725; H 0.787 1.461 -2.523; H -0.077 2.954 -2.052; H -1.537 0.103 -4.126; H -0.494 -0.675 -2.907; H -2.271 -0.704 -2.710", "run_times": ["ωB97X-D3(BJ) relaxations of a neutral species, with its vibrations, and its single points in four functionals and with spin–orbit coupling, and its ions at that structure, its Hartree–Fock orbitals and its dipole in small fields, in PySCF (16 atoms): 717 s on 8 vCPUs (AMD EPYC).", "ωB97X-D3(BJ) single points of a neutral and its cation, with the neutral's Hartree–Fock orbitals and G0W0 levels, in PySCF (16 atoms): 232 s on 4 vCPUs (AMD EPYC)."]}